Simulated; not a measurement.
{"molecule": "IrMeCl3", "what": "The cross section and rate for the ionisation of trichloro(methyl)iridium by electrons, with its polarisability, in the gas", "formula": "CH3Cl3Ir", "ligands": {"Me": "methyl"}, "about": "Each species is calculated as one molecule in vacuum, in its lowest form found. Molecules are chosen to fill series, and some have never been made.", "series": ["The ions of MMeCl3, in the gas", "The ions of IrCl3X, in the gas", "The ions of IrMeClₙ, in the gas"], "method": {"structure": "The lowest form found of the neutral, a doublet, from starts that the learned potential OrbMol-v2 proposed. It was relaxed in ωB97X-D3(BJ), in PySCF.", "cross_section": "The binary-encounter-Bethe (BEB) model of Kim and Rudd (Phys. Rev. A 50, 3954), a formula with no fitted constant, on the binding and kinetic energies of Hartree–Fock orbitals from PySCF 2.15.1. Those are in def2-TZVP. The level with the largest share (90%) of the orbital that ωB97X-D3(BJ)'s ion lacks is moved to ωB97M-V's vertical ionisation energy, as is any that lies above that, and the others keep Hartree–Fock's energies, which are often too deep. The rates depend strongly on those levels, so they're rougher than the peak. It's the total over all the ions that a collision gives, but leaves out excitation followed by autoionisation. Orbitals of like energies are listed together. Atoms beyond Ne have that basis uncontracted, and SBKJC core potentials, after Huo and Kim (Chem. Phys. Lett. 319, 576). Ionisation from those cores is left out.", "on_G₀W₀'s_levels": "The same sum, on ωB97X-D3(BJ)'s orbitals in that basis, with their binding energies from PySCF's G₀W₀ (density-fitted, by analytic continuation), and with no level moved. Each estimates a band of the photoelectron spectrum, without spin–orbit coupling, though beyond about 20 eV a real band often breaks up into satellites. Levels that DFT puts deeper than 40 eV only keep DFT's energies, and are marked so. A level's make-up is Löwdin's, in the free atoms' orbitals. Each spin has levels of its own, which only roughly stand for the ion's multiplets.", "dipole_and_polarisability": "ωB97M-V without its VV10 term, in PySCF, with all electrons in x2c-TZVPPall and diffuse functions. The polarisability is the electronic part alone, from the dipole in small static fields."}, "checks_against_measurements": ["On 1 measured peak cross section of a transition metal's compound, BEB on Hartree–Fock's levels is off by 0.30 Å² (2.0%), but that is too few to judge. BEB on G₀W₀'s levels is off by 9.7%.", "The rates, and the cross sections away from the peak, aren't checked.", "On 23 measured first photoelectron bands of transition metals' compounds (mostly closed shells), G₀W₀ is off by a mean of 0.25 eV (2.6%) and at most 0.7 eV, which passes the limit of 5% that was set beforehand. Their deeper levels aren't checked.", "On 16 measured polarisabilities (of hydrides, halides, three metallocenes and OsO4), ωB97M-V is off by a mean of 0.31 Å³ (3.6%), which passes the limit of 6% that was set beforehand, as do its trends. It had no case like this one, so this counts as unchecked."], "vertical_ionisation_energy_eV": {"ωB97M-V": 9.42, "PBE0-D3(BJ)": 9.16, "r²SCAN-D4": 8.9, "B2GP-PLYP-D3(BJ)": 9.15, "CCSD(T)": 9.3}, "Hartree–Fock_orbitals_[binding_eV,kinetic_eV,electrons]": [[11.0, 42.4, 1, "moved to the ionisation energy"], [11.2, 40.6, 1], [11.5, 39.4, 2], [11.9, 37.6, 1], [12.3, 24.7, 2], [13.0, 23.3, 2], [13.3, 24.1, 3], [13.5, 26.4, 1], [13.9, 28.3, 1], [14.3, 36.3, 2], [14.7, 36.6, 1], [15.3, 38.8, 2], [15.5, 29.3, 1], [15.6, 35.8, 2], [16.0, 30.9, 1], [16.5, 31.3, 1], [17.6, 32.5, 3], [17.6, 42.2, 1], [18.0, 40.3, 1], [26.8, 34.9, 2], [29.4, 16.0, 4], [30.0, 15.0, 2], [68.8, 60.5, 3], [71.1, 60.2, 3], [117.5, 45.8, 2], [307.2, 436.0, 2]], "BEB_cross_section_Å²": {"10 eV": 0.036, "12 eV": 0.245, "15 eV": 1.67, "20 eV": 5.45, "30 eV": 10.8, "50 eV": 15.4, "70 eV": 16.4, "100 eV": 16.0, "200 eV": 12.8, "500 eV": 7.5, "1000 eV": 4.55}, "its_peak": {"eV": 76, "Å²": 16.4}, "BEB_rate_coefficient_for_Maxwellian_electrons_m³_per_s": {"kT = 2 eV": {"value": 2.5e-16, "with_the_methods'_highest_and_lowest_ionisation_energies": [2.5e-16, 2.8e-16]}, "kT = 3 eV": {"value": 2.5e-15, "with_the_methods'_highest_and_lowest_ionisation_energies": [2.5e-15, 2.6e-15]}, "kT = 5 eV": {"value": 1.9e-14, "with_the_methods'_highest_and_lowest_ionisation_energies": [1.9e-14, 1.9e-14]}, "kT = 10 eV": {"value": 1.1e-13, "with_the_methods'_highest_and_lowest_ionisation_energies": [1.1e-13, 1.1e-13]}}, "on_G₀W₀'s_levels": {"G₀W₀_levels_[binding_eV,kinetic_eV,electrons,make-up]": [[9.4, 46.4, 2, "57% Cl 3p, 41% Ir 5d"], [9.8, 46.2, 2, "52% Cl 3p, 44% Ir 5d"], [10.1, 45.9, 1, "51% Cl 3p, 45% Ir 5d"], [11.3, 24.8, 1, "100% Cl 3p"], [11.6, 25.2, 1, "99% Cl 3p"], [12.0, 23.9, 3, "93% Cl 3p"], [12.3, 23.1, 1, "94% Cl 3p"], [12.3, 27.4, 2, "82% Cl 3p"], [12.9, 33.0, 2, "48% Cl 3p, 25% Ir 5d"], [13.1, 36.2, 3, "34% Ir 5d, 28% Cl 3p"], [13.3, 32.6, 1, "54% Cl 3p, 26% Ir 5d"], [13.7, 31.5, 1, "53% Cl 3p, 40% Ir 5d"], [14.5, 32.1, 3, "63% Cl 3p, 26% Ir 5d"], [14.5, 39.5, 1, "59% Ir 5d, 38% Cl 3p"], [14.9, 31.7, 1, "61% Cl 3p, 28% Ir 5d"], [15.6, 29.7, 4, "46% C 2p, 24% H 1s"], [23.3, 35.7, 2, "53% C 2s, 38% H 1s"], [24.8, 16.1, 3, "94% Cl 3s"], [25.3, 15.7, 3, "87% Cl 3s"], [61.9, 60.7, 5, "99% Ir 5p", "DFT's"], [62.7, 60.7, 1, "99% Ir 5p", "DFT's"], [105.3, 46.8, 2, "98% Ir 5s", "DFT's"], [280.9, 435.5, 2, "99% C 1s", "DFT's"]], "BEB_cross_section_Å²": {"10 eV": 0.0915, "12 eV": 0.725, "15 eV": 3.14, "20 eV": 7.94, "30 eV": 14.2, "50 eV": 19.0, "70 eV": 19.8, "100 eV": 19.0, "200 eV": 14.9, "500 eV": 8.64, "1000 eV": 5.21}, "its_peak": {"eV": 70, "Å²": 19.8}, "BEB_rate_coefficient_for_Maxwellian_electrons_m³_per_s": {"kT = 2 eV": 5e-16, "kT = 3 eV": 4.2e-15, "kT = 5 eV": 2.8e-14, "kT = 10 eV": 1.4e-13}, "agreement": "Its first level, at 9.37 eV, is 1% below ωB97M-V's vertical ionisation energy without its spin–orbit shift. Its peak is 20% above that on Hartree–Fock's levels, and its rate at kT = 3 eV is 71% above theirs."}, "in_ωB97M-V": {"dipole_moment_D": 1.65, "mean_polarisability_Å³": 15.2}, "atoms_in_ωB97X-D3(BJ)_Å": "Ir 0.000 0.000 0.000; C -0.170 0.788 -1.840; H -1.244 0.919 -2.006; H 0.341 1.749 -1.865; H 0.248 0.094 -2.567; Cl -0.449 1.891 1.093; Cl 2.166 -0.182 0.194; Cl -0.627 -2.061 -0.577", "run_times": ["ωB97X-D3(BJ) relaxations of a neutral species, with its vibrations, and its single points in four functionals and with spin–orbit coupling, and its ions at that structure, its Hartree–Fock orbitals and its dipole in small fields, in PySCF (8 atoms): 1,882 s on 8 vCPUs (Intel Xeon).", "ωB97X-D3(BJ) single points of a neutral and its cation, with the neutral's Hartree–Fock orbitals and G0W0 levels, in PySCF (8 atoms): 85 s on 4 vCPUs (AMD EPYC)."]}